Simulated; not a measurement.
{"material": "amorphous Dy₀.₆Ba₀.₄O₁.₃ on 4H-SiC", "family": "amorphous insulators on GaN and silicon carbide", "design": {"channel": "4H-SiC", "host": "Dy", "guest": "Ba", "share": 0.4, "nitrogen": 0}, "what": "one periodic stack of partly crystallised Dy₀.₆Ba₀.₄O₁.₃ and 4H-SiC(0001), with two interfaces", "formula": "Ba16Dy24C120H24O64Si120", "method": "Quenched from the melt with the learned potential PET-MAD, and partly relaxed in r²SCAN (our DFT code) with the channel's inner planes held. The barriers use this stack's line-up, HSE06 edges for the channel, and dielectric-dependent PBE0 edges for the vibrating glass. The channel is two mirrored halves, whose backs are capped with hydrogen and face each other across a gap.", "check_against_measurements": {"summary": "Barriers for holes were compared with 18 photoemission values from three groups, mostly of simple oxides on GaN. A change of insulator within one group's values was 0.63 eV off, against 1.03 eV for predicting no change, but among the metal oxides alone it was hardly better than predicting no change. Barriers for electrons failed the same check (1.6 eV off, no better than no change), and oxynitrides, the interface's own dipole and the other properties are unchecked.", "properties": {"barrier for holes": {"bar": "missed, with an error in a change of 0.63 eV, where 0.5 was allowed and predicting no change gives 1.03", "least_change_taken_as_resolved": "0.65 eV"}}, "failed": {"barrier for electrons": "an error in a change of 1.63 eV, against a bar of 0.50 and 1.60 for predicting no change"}}, "known_limit": "Against 12 measured cases on GaN and SiC, ten of this method's conduction edges were within about 0.8 eV, as often high as low. MgO's was about 3 eV too low, and that of an oxide of Al and Ti 1.5 eV too high. So a change in the barrier for electrons between insulators was no better than predicting none. Where our DFT code holds a lanthanide's 4f shell in the core, it uses pslibrary's PAW files with an added f projector. That projector was set by agreement with VASP, so a repeat in VASP isn't wholly independent.", "caveats": ["The learned potential treated Dy as Y. DFT has Dy with its 4f shell in the core, so the edges leave out any 4f levels.", "By our own rule, a cell is partly crystallised if its cations' strongest Bragg peak is over half a perfect crystal's. Glassy ones have 0.15 to 0.4 of it, and some lie between.", "The hybrid's gaps of these glasses can miss those of real films by about 2 eV either way. Silica's is 9.9 eV against a measured 8.9 (Afanas'ev and Stesmans, 2000), and MgO's barriers on GaN are 2.3 eV for holes and 0.1 for electrons, against a measured 1.2 and 2.8 (Supardan and colleagues, 2019)."], "quench_ps": 13.8, "partly_crystallised": true, "strongest_bragg_peak_of_the_cations": 0.526, "barriers_ev": {"electrons": -0.12, "holes": 1.798}, "r2scan_gap_at_one_k_point_ev": 1.889, "largest_force_left_ev_angstrom": 0.137, "structure_from_learned_potential": {"lattice_angstrom": [[9.228, 5.328, 0.0], [-9.228, 5.328, 0.0], [0.0, 0.0, 48.856]], "sites_fractional": [["Si", 0.0093, 0.5066, 0.5613], ["Si", 0.1672, 0.8417, 0.5605], ["Si", 0.0013, 0.0099, 0.561], ["Si", 0.1713, 0.3386, 0.5483], ["Si", 0.3385, 0.6719, 0.5613], ["Si", 0.3384, 0.1762, 0.5633], ["Si", 0.5066, 0.5062, 0.5634], ["Si", 0.6711, 0.8448, 0.5607], ["Si", 0.4973, 0.0033, 0.5614], ["Si", 0.6721, 0.3411, 0.5646], ["Si", 0.8374, 0.6772, 0.5625], ["Si", 0.8389, 0.1718, 0.5618], ["C", 0.172, 0.6733, 0.5482], ["C", 0.3343, 0.0086, 0.5482], ["C", 0.1721, 0.1714, 0.5471], ["C", 0.3399, 0.5059, 0.5482], ["C", 0.5007, 0.838, 0.5477], ["C", 0.5058, 0.3402, 0.5498], ["C", 0.6686, 0.6724, 0.549], ["C", 0.8368, 0.0077, 0.5472], ["C", 0.6695, 0.1724, 0.55], ["C", 0.8387, 0.5063, 0.55], ["C", 0.0006, 0.8411, 0.548], ["C", 0.0031, 0.3386, 0.5468], ["Si", 0.1676, 0.6684, 0.5096], ["Si", 0.3339, 0.002, 0.5098], ["Si", 0.1676, 0.1653, 0.5082], ["Si", 0.3366, 0.5027, 0.5084], ["Si", 0.4998, 0.8346, 0.5095], ["Si", 0.502, 0.3344, 0.5105], ["Si", 0.6674, 0.6672, 0.5101], ["Si", 0.8332, 0.0007, 0.5093], ["Si", 0.6666, 0.1676, 0.5105], ["Si", 0.8337, 0.5012, 0.5105], ["Si", 0.9991, 0.834, 0.5097], ["Si", 0.9984, 0.3337, 0.5081], ["C", 0.1667, 0.5, 0.4966], ["C", 0.3333, 0.8333, 0.4966], ["C", 0.1667, 1.0, 0.4966], ["C", 0.3333, 0.3333, 0.4966], ["C", 0.5, 0.6667, 0.4966], ["C", 0.5, 0.1667, 0.4966], ["C", 0.6667, 0.5, 0.4966], ["C", 0.8333, 0.8333, 0.4966], ["C", 0.6667, 1.0, 0.4966], ["C", 0.8333, 0.3333, 0.4966], ["C", 0.0, 0.6667, 0.4966], ["C", 0.0, 0.1667, 0.4966], ["Si", 0.1667, 0.5, 0.4578], ["Si", 0.3333, 0.8333, 0.4578], ["Si", 0.1667, 1.0, 0.4578], ["Si", 0.3333, 0.3333, 0.4578], ["Si", 0.5, 0.6667, 0.4578], ["Si", 0.5, 0.1667, 0.4578], ["Si", 0.6667, 0.5, 0.4578], ["Si", 0.8333, 0.8333, 0.4578], ["Si", 0.6667, 1.0, 0.4578], ["Si", 0.8333, 0.3333, 0.4578], ["Si", 0.0, 0.6667, 0.4578], ["Si", 0.0, 0.1667, 0.4578], ["C", 0.1667, 0.6667, 0.4449], ["C", 0.3333, 0.0, 0.4449], ["C", 0.1667, 0.1667, 0.4449], ["C", 0.3333, 0.5, 0.4449], ["C", 0.5, 0.8333, 0.4449], ["C", 0.5, 0.3333, 0.4449], ["C", 0.6667, 0.6667, 0.4449], ["C", 0.8333, 0.0, 0.4449], ["C", 0.6667, 0.1667, 0.4449], ["C", 0.8333, 0.5, 0.4449], ["C", 0.0, 0.8333, 0.4449], ["C", 0.0, 0.3333, 0.4449], ["Si", 0.1667, 0.6667, 0.4063], ["Si", 0.3333, 0.0, 0.4063], ["Si", 0.1667, 0.1667, 0.4063], ["Si", 0.3333, 0.5, 0.4063], ["Si", 0.5, 0.8333, 0.4063], ["Si", 0.5, 0.3333, 0.4063], ["Si", 0.6667, 0.6667, 0.4063], ["Si", 0.8333, 0.0, 0.4063], ["Si", 0.6667, 0.1667, 0.4063], ["Si", 0.8333, 0.5, 0.4063], ["Si", 0.0, 0.8333, 0.4063], ["Si", 0.0, 0.3333, 0.4063], ["C", 1.0, 0.5, 0.3935], ["C", 0.1667, 0.8333, 0.3935], ["C", 0.0, 0.0, 0.3935], ["C", 0.1667, 0.3333, 0.3935], ["C", 0.3333, 0.6667, 0.3935], ["C", 0.3333, 0.1667, 0.3935], ["C", 0.5, 0.5, 0.3935], ["C", 0.6667, 0.8333, 0.3935], ["C", 0.5, 1.0, 0.3935], ["C", 0.6667, 0.3333, 0.3935], ["C", 0.8333, 0.6667, 0.3935], ["C", 0.8333, 0.1667, 0.3935], ["Si", 1.0, 0.5, 0.3548], ["Si", 0.1667, 0.8333, 0.3548], ["Si", 0.0, 0.0, 0.3548], ["Si", 0.1667, 0.3333, 0.3548], ["Si", 0.3333, 0.6667, 0.3548], ["Si", 0.3333, 0.1667, 0.3548], ["Si", 0.5, 0.5, 0.3548], ["Si", 0.6667, 0.8333, 0.3548], ["Si", 0.5, 1.0, 0.3548], ["Si", 0.6667, 0.3333, 0.3548], ["Si", 0.8333, 0.6667, 0.3548], ["Si", 0.8333, 0.1667, 0.3548], ["C", 0.1667, 0.6667, 0.3419], ["C", 0.3333, 0.0, 0.3419], ["C", 0.1667, 0.1667, 0.3419], ["C", 0.3333, 0.5, 0.3419], ["C", 0.5, 0.8333, 0.3419], ["C", 0.5, 0.3333, 0.3419], ["C", 0.6667, 0.6667, 0.3419], ["C", 0.8333, 0.0, 0.3419], ["C", 0.6667, 0.1667, 0.3419], ["C", 0.8333, 0.5, 0.3419], ["C", 0.0, 0.8333, 0.3419], ["C", 0.0, 0.3333, 0.3419], ["H", 0.1667, 0.6667, 0.32], ["H", 0.3333, 0.0, 0.32], ["H", 0.1667, 0.1667, 0.32], ["H", 0.3333, 0.5, 0.32], ["H", 0.5, 0.8333, 0.32], ["H", 0.5, 0.3333, 0.32], ["H", 0.6667, 0.6667, 0.32], ["H", 0.8333, 0.0, 0.32], ["H", 0.6667, 0.1667, 0.32], ["H", 0.8333, 0.5, 0.32], ["H", 0.0, 0.8333, 0.32], ["H", 0.0, 0.3333, 0.32], ["Si", 0.9983, 0.4965, 0.9991], ["Si", 0.1654, 0.8339, 0.9988], ["Si", 0.9929, 0.9949, 0.9967], ["Si", 0.1669, 0.334, 0.9988], ["Si", 0.3318, 0.6658, 0.0108], ["Si", 0.3316, 0.1685, 0.9991], ["Si", 0.5014, 0.5093, 0.0002], ["Si", 0.6647, 0.8348, 0.9985], ["Si", 0.4919, 0.998, 0.9985], ["Si", 0.662, 0.3351, 0.9979], ["Si", 0.8329, 0.667, 0.0006], ["Si", 0.8303, 0.1655, 0.9991], ["C", 0.1636, 0.6655, 0.0129], ["C", 0.3301, 0.0008, 0.0126], ["C", 0.1619, 0.1646, 0.0112], ["C", 0.3313, 0.4982, 0.0142], ["C", 0.4993, 0.8347, 0.0131], ["C", 0.4981, 0.3376, 0.0121], ["C", 0.6674, 0.6712, 0.0131], ["C", 0.8303, 0.999, 0.012], ["C", 0.6618, 0.1662, 0.0113], ["C", 0.8325, 0.4982, 0.0122], ["C", 0.9998, 0.834, 0.0124], ["C", 0.9994, 0.3325, 0.0124], ["Si", 0.1646, 0.6665, 0.0524], ["Si", 0.3328, 0.001, 0.0511], ["Si", 0.1648, 0.1653, 0.0505], ["Si", 0.3329, 0.498, 0.0529], ["Si", 0.5017, 0.8353, 0.0524], ["Si", 0.5002, 0.334, 0.051], ["Si", 0.6675, 0.6678, 0.0515], ["Si", 0.8335, 0.9997, 0.0508], ["Si", 0.6656, 0.1671, 0.0506], ["Si", 0.8327, 0.4988, 0.0511], ["Si", 0.0004, 0.8346, 0.051], ["Si", 0.9993, 0.3324, 0.0511], ["C", 0.1667, 0.5, 0.0643], ["C", 0.3333, 0.8333, 0.0643], ["C", 0.1667, 1.0, 0.0643], ["C", 0.3333, 0.3333, 0.0643], ["C", 0.5, 0.6667, 0.0643], ["C", 0.5, 0.1667, 0.0643], ["C", 0.6667, 0.5, 0.0643], ["C", 0.8333, 0.8333, 0.0643], ["C", 0.6667, 1.0, 0.0643], ["C", 0.8333, 0.3333, 0.0643], ["C", 0.0, 0.6667, 0.0643], ["C", 0.0, 0.1667, 0.0643], ["Si", 0.1667, 0.5, 0.1031], ["Si", 0.3333, 0.8333, 0.1031], ["Si", 0.1667, 1.0, 0.1031], ["Si", 0.3333, 0.3333, 0.1031], ["Si", 0.5, 0.6667, 0.1031], ["Si", 0.5, 0.1667, 0.1031], ["Si", 0.6667, 0.5, 0.1031], ["Si", 0.8333, 0.8333, 0.1031], ["Si", 0.6667, 1.0, 0.1031], ["Si", 0.8333, 0.3333, 0.1031], ["Si", 0.0, 0.6667, 0.1031], ["Si", 0.0, 0.1667, 0.1031], ["C", 0.1667, 0.6667, 0.116], ["C", 0.3333, 0.0, 0.116], ["C", 0.1667, 0.1667, 0.116], ["C", 0.3333, 0.5, 0.116], ["C", 0.5, 0.8333, 0.116], ["C", 0.5, 0.3333, 0.116], ["C", 0.6667, 0.6667, 0.116], ["C", 0.8333, 0.0, 0.116], ["C", 0.6667, 0.1667, 0.116], ["C", 0.8333, 0.5, 0.116], ["C", 0.0, 0.8333, 0.116], ["C", 0.0, 0.3333, 0.116], ["Si", 0.1667, 0.6667, 0.1546], ["Si", 0.3333, 0.0, 0.1546], ["Si", 0.1667, 0.1667, 0.1546], ["Si", 0.3333, 0.5, 0.1546], ["Si", 0.5, 0.8333, 0.1546], ["Si", 0.5, 0.3333, 0.1546], ["Si", 0.6667, 0.6667, 0.1546], ["Si", 0.8333, 0.0, 0.1546], ["Si", 0.6667, 0.1667, 0.1546], ["Si", 0.8333, 0.5, 0.1546], ["Si", 0.0, 0.8333, 0.1546], ["Si", 0.0, 0.3333, 0.1546], ["C", 1.0, 0.5, 0.1674], ["C", 0.1667, 0.8333, 0.1674], ["C", 0.0, 0.0, 0.1674], ["C", 0.1667, 0.3333, 0.1674], ["C", 0.3333, 0.6667, 0.1674], ["C", 0.3333, 0.1667, 0.1674], ["C", 0.5, 0.5, 0.1674], ["C", 0.6667, 0.8333, 0.1674], ["C", 0.5, 1.0, 0.1674], ["C", 0.6667, 0.3333, 0.1674], ["C", 0.8333, 0.6667, 0.1674], ["C", 0.8333, 0.1667, 0.1674], ["Si", 1.0, 0.5, 0.2061], ["Si", 0.1667, 0.8333, 0.2061], ["Si", 0.0, 0.0, 0.2061], ["Si", 0.1667, 0.3333, 0.2061], ["Si", 0.3333, 0.6667, 0.2061], ["Si", 0.3333, 0.1667, 0.2061], ["Si", 0.5, 0.5, 0.2061], ["Si", 0.6667, 0.8333, 0.2061], ["Si", 0.5, 1.0, 0.2061], ["Si", 0.6667, 0.3333, 0.2061], ["Si", 0.8333, 0.6667, 0.2061], ["Si", 0.8333, 0.1667, 0.2061], ["C", 0.1667, 0.6667, 0.2191], ["C", 0.3333, 0.0, 0.2191], ["C", 0.1667, 0.1667, 0.2191], ["C", 0.3333, 0.5, 0.2191], ["C", 0.5, 0.8333, 0.2191], ["C", 0.5, 0.3333, 0.2191], ["C", 0.6667, 0.6667, 0.2191], ["C", 0.8333, 0.0, 0.2191], ["C", 0.6667, 0.1667, 0.2191], ["C", 0.8333, 0.5, 0.2191], ["C", 0.0, 0.8333, 0.2191], ["C", 0.0, 0.3333, 0.2191], ["H", 0.1667, 0.6667, 0.241], ["H", 0.3333, 0.0, 0.241], ["H", 0.1667, 0.1667, 0.241], ["H", 0.3333, 0.5, 0.241], ["H", 0.5, 0.8333, 0.241], ["H", 0.5, 0.3333, 0.241], ["H", 0.6667, 0.6667, 0.241], ["H", 0.8333, 0.0, 0.241], ["H", 0.6667, 0.1667, 0.241], ["H", 0.8333, 0.5, 0.241], ["H", 0.0, 0.8333, 0.241], ["H", 0.0, 0.3333, 0.241], ["Dy", 0.4726, 0.6797, 0.7378], ["O", 0.5451, 0.9131, 0.7411], ["O", 0.5246, 0.5375, 0.6564], ["Dy", 0.5822, 0.7232, 0.6262], ["O", 0.0298, 0.1349, 0.7343], ["O", 0.6762, 0.8648, 0.5931], ["O", 0.109, 0.7101, 0.643], ["O", 0.169, 0.8178, 0.9661], ["O", 0.5098, 0.1998, 0.6604], ["O", 0.3651, 0.3445, 0.9003], ["Dy", 0.211, 0.3879, 0.8795], ["Dy", 0.3179, 0.4809, 0.6808], ["O", 0.0263, 0.4971, 0.5942], ["O", 0.8072, 0.5225, 0.6608], ["Dy", 0.6823, 0.8413, 0.802], ["O", 0.8178, 0.3213, 0.9165], ["Ba", 0.8141, 0.3607, 0.6995], ["Ba", 0.0431, 0.9217, 0.6313], ["O", 0.3331, 0.1952, 0.5962], ["O", 0.2387, 0.6437, 0.7497], ["O", 0.9174, 0.3382, 0.7509], ["O", 0.6772, 0.6986, 0.7218], ["Ba", 0.938, 0.9683, 0.8681], ["O", 0.1263, 0.5, 0.9047], ["Dy", 0.7437, 0.6694, 0.6801], ["Dy", 0.5168, 0.9302, 0.6913], ["O", 0.3939, 0.1159, 0.7731], ["O", 0.3724, 0.5732, 0.8536], ["O", 0.4811, 0.8285, 0.8229], ["Dy", 0.8457, 0.5152, 0.9375], ["O", 0.3392, 0.9506, 0.709], ["O", 0.0377, 0.2637, 0.8495], ["Ba", 0.1454, 0.1003, 0.7826], ["O", 0.6552, 0.3472, 0.9644], ["O", 0.3373, 0.1756, 0.9658], ["Dy", 0.009, 0.5908, 0.7634], ["O", 0.9716, 0.7309, 0.9127], ["O", 0.0897, 0.836, 0.8538], ["Dy", 0.3355, 0.911, 0.7524], ["O", 0.5107, 0.6407, 0.7821], ["Ba", 0.6429, 0.0506, 0.9288], ["O", 0.7898, 0.7688, 0.8312], ["Dy", 0.9123, 0.8227, 0.7357], ["O", 0.835, 0.168, 0.966], ["Dy", 0.1016, 0.6897, 0.8837], ["Dy", 0.4696, 0.3724, 0.9405], ["Ba", 0.6081, 0.5461, 0.872], ["O", 0.8183, 0.5229, 0.7911], ["O", 0.0992, 0.8367, 0.7593], ["Dy", 0.0083, 0.3112, 0.9384], ["O", 0.4734, 0.971, 0.9661], ["O", 0.7267, 0.0751, 0.7928], ["Ba", 0.6715, 0.1203, 0.6279], ["O", 0.0093, 0.4994, 0.9655], ["O", 0.8275, 0.6635, 0.9676], ["Dy", 0.3065, 0.8035, 0.6191], ["O", 0.0181, 0.0451, 0.593], ["O", 0.9775, 0.9753, 0.9634], ["O", 0.6765, 0.3521, 0.5988], ["O", 0.7753, 0.8357, 0.6515], ["Ba", 0.6045, 0.4615, 0.7633], ["Ba", 0.9611, 0.097, 0.6826], ["Ba", 0.121, 0.6976, 0.6934], ["O", 0.7411, 0.0928, 0.7008], ["Dy", 0.7642, 0.7693, 0.9367], ["O", 0.3973, 0.6988, 0.6959], ["O", 0.8726, 0.5922, 0.7286], ["O", 0.1875, 0.373, 0.7853], ["Ba", 0.1409, 0.319, 0.6097], ["O", 0.4913, 0.8589, 0.6465], ["Ba", 0.5289, 0.0805, 0.8185], ["Ba", 0.3063, 0.6909, 0.9452], ["O", 0.8667, 0.1942, 0.5941], ["O", 0.6697, 0.8059, 0.8961], ["Dy", 0.1365, 0.3761, 0.7403], ["O", 0.1164, 0.6214, 0.8061], ["Dy", 0.48, 0.3353, 0.6305], ["O", 0.186, 0.3559, 0.9659], ["O", 0.5003, 0.5103, 0.5969], ["Ba", 0.1745, 0.9891, 0.9317], ["Ba", 0.9391, 0.3252, 0.8079], ["O", 0.3578, 0.4301, 0.7216], ["O", 0.2457, 0.2702, 0.6542], ["Dy", 0.5057, 0.8249, 0.8694], ["Dy", 0.9423, 0.6657, 0.826], ["O", 0.0898, 0.4074, 0.6934], ["O", 0.1614, 0.8421, 0.5933], ["O", 0.4772, 0.9925, 0.5944], ["Dy", 0.7862, 0.0785, 0.7489], ["O", 0.6672, 0.5413, 0.9203], ["O", 0.6658, 0.0759, 0.8651], ["O", 0.9813, 0.8665, 0.693], ["O", 0.6525, 0.8351, 0.9651], ["Dy", 0.3121, 0.5948, 0.8083], ["Dy", 0.8665, 0.2783, 0.8762], ["O", 0.9085, 0.5014, 0.8573], ["O", 0.8431, 0.687, 0.596], ["O", 0.8369, 0.9156, 0.768], ["O", 0.3416, 0.8182, 0.8964], ["Dy", 0.9017, 0.5576, 0.6207], ["Ba", 0.3298, 0.1702, 0.6972], ["O", 0.9843, 0.1826, 0.9025], ["O", 0.3437, 0.6581, 0.5947], ["O", 0.4919, 0.5343, 0.9677]]}, "structure_after_r2scan": {"lattice_angstrom": [[9.228, 5.328, 0.0], [-9.228, 5.328, 0.0], [0.0, 0.0, 48.856]], "sites_fractional": [["Si", 0.0118, 0.5034, 0.561], ["Si", 0.166, 0.8389, 0.5606], ["Si", 0.9998, 0.0034, 0.5609], ["Si", 0.1698, 0.3355, 0.55], ["Si", 0.3387, 0.6675, 0.561], ["Si", 0.3386, 0.1721, 0.563], ["Si", 0.506, 0.5005, 0.5627], ["Si", 0.6703, 0.8386, 0.5618], ["Si", 0.4948, 0.9962, 0.5618], ["Si", 0.6709, 0.3336, 0.5631], ["Si", 0.8362, 0.6696, 0.5622], ["Si", 0.8382, 0.1681, 0.5622], ["C", 0.173, 0.6717, 0.5483], ["C", 0.3338, 0.0047, 0.5483], ["C", 0.1709, 0.1683, 0.5476], ["C", 0.3393, 0.5018, 0.5479], ["C", 0.5019, 0.834, 0.5481], ["C", 0.5056, 0.3355, 0.5491], ["C", 0.6688, 0.6686, 0.5492], ["C", 0.8351, 0.0028, 0.5478], ["C", 0.6676, 0.1657, 0.5499], ["C", 0.8389, 0.5011, 0.5497], ["C", 0.9991, 0.8358, 0.548], ["C", 0.0018, 0.3345, 0.5467], ["Si", 0.168, 0.6684, 0.5097], ["Si", 0.3339, 0.0014, 0.5099], ["Si", 0.1674, 0.1654, 0.5084], ["Si", 0.3359, 0.5016, 0.5084], ["Si", 0.5002, 0.8339, 0.5097], ["Si", 0.5018, 0.3335, 0.5102], ["Si", 0.6675, 0.6668, 0.5102], ["Si", 0.8326, 0.9997, 0.5097], ["Si", 0.6662, 0.1658, 0.5105], ["Si", 0.8341, 0.5004, 0.5103], ["Si", 0.9988, 0.8332, 0.5096], ["Si", 0.9985, 0.3329, 0.5081], ["C", 0.1667, 0.5, 0.4966], ["C", 0.3333, 0.8333, 0.4966], ["C", 0.1667, 1.0, 0.4966], ["C", 0.3333, 0.3333, 0.4966], ["C", 0.5, 0.6667, 0.4966], ["C", 0.5, 0.1667, 0.4966], ["C", 0.6667, 0.5, 0.4966], ["C", 0.8333, 0.8333, 0.4966], ["C", 0.6667, 1.0, 0.4966], ["C", 0.8333, 0.3333, 0.4966], ["C", 0.0, 0.6667, 0.4966], ["C", 0.0, 0.1667, 0.4966], ["Si", 0.1667, 0.5, 0.4578], ["Si", 0.3333, 0.8333, 0.4578], ["Si", 0.1667, 1.0, 0.4578], ["Si", 0.3333, 0.3333, 0.4578], ["Si", 0.5, 0.6667, 0.4578], ["Si", 0.5, 0.1667, 0.4578], ["Si", 0.6667, 0.5, 0.4578], ["Si", 0.8333, 0.8333, 0.4578], ["Si", 0.6667, 1.0, 0.4578], ["Si", 0.8333, 0.3333, 0.4578], ["Si", 0.0, 0.6667, 0.4578], ["Si", 0.0, 0.1667, 0.4578], ["C", 0.1667, 0.6667, 0.4449], ["C", 0.3333, 0.0, 0.4449], ["C", 0.1667, 0.1667, 0.4449], ["C", 0.3333, 0.5, 0.4449], ["C", 0.5, 0.8333, 0.4449], ["C", 0.5, 0.3333, 0.4449], ["C", 0.6667, 0.6667, 0.4449], ["C", 0.8333, 0.0, 0.4449], ["C", 0.6667, 0.1667, 0.4449], ["C", 0.8333, 0.5, 0.4449], ["C", 0.0, 0.8333, 0.4449], ["C", 0.0, 0.3333, 0.4449], ["Si", 0.1667, 0.6667, 0.4063], ["Si", 0.3333, 0.0, 0.4063], ["Si", 0.1667, 0.1667, 0.4063], ["Si", 0.3333, 0.5, 0.4063], ["Si", 0.5, 0.8333, 0.4063], ["Si", 0.5, 0.3333, 0.4063], ["Si", 0.6667, 0.6667, 0.4063], ["Si", 0.8333, 0.0, 0.4063], ["Si", 0.6667, 0.1667, 0.4063], ["Si", 0.8333, 0.5, 0.4063], ["Si", 0.0, 0.8333, 0.4063], ["Si", 0.0, 0.3333, 0.4063], ["C", 1.0, 0.5, 0.3935], ["C", 0.1667, 0.8333, 0.3935], ["C", 0.0, 0.0, 0.3935], ["C", 0.1667, 0.3333, 0.3935], ["C", 0.3333, 0.6667, 0.3935], ["C", 0.3333, 0.1667, 0.3935], ["C", 0.5, 0.5, 0.3935], ["C", 0.6667, 0.8333, 0.3935], ["C", 0.5, 1.0, 0.3935], ["C", 0.6667, 0.3333, 0.3935], ["C", 0.8333, 0.6667, 0.3935], ["C", 0.8333, 0.1667, 0.3935], ["Si", 1.0, 0.5, 0.3548], ["Si", 0.1667, 0.8333, 0.3548], ["Si", 0.0, 0.0, 0.3548], ["Si", 0.1667, 0.3333, 0.3548], ["Si", 0.3333, 0.6667, 0.3548], ["Si", 0.3333, 0.1667, 0.3548], ["Si", 0.5, 0.5, 0.3548], ["Si", 0.6667, 0.8333, 0.3548], ["Si", 0.5, 1.0, 0.3548], ["Si", 0.6667, 0.3333, 0.3548], ["Si", 0.8333, 0.6667, 0.3548], ["Si", 0.8333, 0.1667, 0.3548], ["C", 0.1667, 0.6667, 0.3419], ["C", 0.3333, 0.0, 0.3419], ["C", 0.1667, 0.1667, 0.3419], ["C", 0.3333, 0.5, 0.3419], ["C", 0.5, 0.8333, 0.3419], ["C", 0.5, 0.3333, 0.3419], ["C", 0.6667, 0.6667, 0.3419], ["C", 0.8333, 0.0, 0.3419], ["C", 0.6667, 0.1667, 0.3419], ["C", 0.8333, 0.5, 0.3419], ["C", 0.0, 0.8333, 0.3419], ["C", 0.0, 0.3333, 0.3419], ["H", 0.1667, 0.6667, 0.32], ["H", 0.3333, 0.0, 0.32], ["H", 0.1667, 0.1667, 0.32], ["H", 0.3333, 0.5, 0.32], ["H", 0.5, 0.8333, 0.32], ["H", 0.5, 0.3333, 0.32], ["H", 0.6667, 0.6667, 0.32], ["H", 0.8333, 0.0, 0.32], ["H", 0.6667, 0.1667, 0.32], ["H", 0.8333, 0.5, 0.32], ["H", 0.0, 0.8333, 0.32], ["H", 0.0, 0.3333, 0.32], ["Si", 0.9972, 0.4915, 0.9992], ["Si", 0.1642, 0.8326, 0.9995], ["Si", 0.9947, 0.9995, 0.9984], ["Si", 0.1674, 0.3319, 0.9992], ["Si", 0.3328, 0.6658, 0.0095], ["Si", 0.3267, 0.1602, 0.9997], ["Si", 0.502, 0.5048, 0.9995], ["Si", 0.6641, 0.8334, 0.9996], ["Si", 0.4905, 0.9949, 0.9989], ["Si", 0.6606, 0.3294, 0.9985], ["Si", 0.835, 0.6659, 0.9991], ["Si", 0.8274, 0.1619, 0.9999], ["C", 0.163, 0.6627, 0.0128], ["C", 0.3293, 0.9973, 0.0133], ["C", 0.1634, 0.1649, 0.0125], ["C", 0.3337, 0.4988, 0.0132], ["C", 0.4991, 0.8335, 0.0137], ["C", 0.4958, 0.3331, 0.0117], ["C", 0.6679, 0.6676, 0.0124], ["C", 0.829, 0.9975, 0.0129], ["C", 0.6604, 0.1633, 0.012], ["C", 0.8319, 0.4966, 0.0117], ["C", 0.9982, 0.833, 0.0123], ["C", 0.9987, 0.3291, 0.0126], ["Si", 0.165, 0.666, 0.0523], ["Si", 0.3326, 0.0002, 0.0513], ["Si", 0.1652, 0.1656, 0.0509], ["Si", 0.3335, 0.4986, 0.0525], ["Si", 0.5011, 0.8346, 0.0525], ["Si", 0.4996, 0.3334, 0.0508], ["Si", 0.6678, 0.667, 0.0511], ["Si", 0.833, 0.9993, 0.0511], ["Si", 0.665, 0.1663, 0.0508], ["Si", 0.8327, 0.4987, 0.0508], ["Si", 0.9997, 0.8341, 0.0509], ["Si", 0.9991, 0.3316, 0.0511], ["C", 0.1667, 0.5, 0.0643], ["C", 0.3333, 0.8333, 0.0643], ["C", 0.1667, 1.0, 0.0643], ["C", 0.3333, 0.3333, 0.0643], ["C", 0.5, 0.6667, 0.0643], ["C", 0.5, 0.1667, 0.0643], ["C", 0.6667, 0.5, 0.0643], ["C", 0.8333, 0.8333, 0.0643], ["C", 0.6667, 1.0, 0.0643], ["C", 0.8333, 0.3333, 0.0643], ["C", 0.0, 0.6667, 0.0643], ["C", 0.0, 0.1667, 0.0643], ["Si", 0.1667, 0.5, 0.1031], ["Si", 0.3333, 0.8333, 0.1031], ["Si", 0.1667, 1.0, 0.1031], ["Si", 0.3333, 0.3333, 0.1031], ["Si", 0.5, 0.6667, 0.1031], ["Si", 0.5, 0.1667, 0.1031], ["Si", 0.6667, 0.5, 0.1031], ["Si", 0.8333, 0.8333, 0.1031], ["Si", 0.6667, 1.0, 0.1031], ["Si", 0.8333, 0.3333, 0.1031], ["Si", 0.0, 0.6667, 0.1031], ["Si", 0.0, 0.1667, 0.1031], ["C", 0.1667, 0.6667, 0.116], ["C", 0.3333, 0.0, 0.116], ["C", 0.1667, 0.1667, 0.116], ["C", 0.3333, 0.5, 0.116], ["C", 0.5, 0.8333, 0.116], ["C", 0.5, 0.3333, 0.116], ["C", 0.6667, 0.6667, 0.116], ["C", 0.8333, 0.0, 0.116], ["C", 0.6667, 0.1667, 0.116], ["C", 0.8333, 0.5, 0.116], ["C", 0.0, 0.8333, 0.116], ["C", 0.0, 0.3333, 0.116], ["Si", 0.1667, 0.6667, 0.1546], ["Si", 0.3333, 0.0, 0.1546], ["Si", 0.1667, 0.1667, 0.1546], ["Si", 0.3333, 0.5, 0.1546], ["Si", 0.5, 0.8333, 0.1546], ["Si", 0.5, 0.3333, 0.1546], ["Si", 0.6667, 0.6667, 0.1546], ["Si", 0.8333, 0.0, 0.1546], ["Si", 0.6667, 0.1667, 0.1546], ["Si", 0.8333, 0.5, 0.1546], ["Si", 0.0, 0.8333, 0.1546], ["Si", 0.0, 0.3333, 0.1546], ["C", 1.0, 0.5, 0.1674], ["C", 0.1667, 0.8333, 0.1674], ["C", 0.0, 0.0, 0.1674], ["C", 0.1667, 0.3333, 0.1674], ["C", 0.3333, 0.6667, 0.1674], ["C", 0.3333, 0.1667, 0.1674], ["C", 0.5, 0.5, 0.1674], ["C", 0.6667, 0.8333, 0.1674], ["C", 0.5, 1.0, 0.1674], ["C", 0.6667, 0.3333, 0.1674], ["C", 0.8333, 0.6667, 0.1674], ["C", 0.8333, 0.1667, 0.1674], ["Si", 1.0, 0.5, 0.2061], ["Si", 0.1667, 0.8333, 0.2061], ["Si", 0.0, 0.0, 0.2061], ["Si", 0.1667, 0.3333, 0.2061], ["Si", 0.3333, 0.6667, 0.2061], ["Si", 0.3333, 0.1667, 0.2061], ["Si", 0.5, 0.5, 0.2061], ["Si", 0.6667, 0.8333, 0.2061], ["Si", 0.5, 1.0, 0.2061], ["Si", 0.6667, 0.3333, 0.2061], ["Si", 0.8333, 0.6667, 0.2061], ["Si", 0.8333, 0.1667, 0.2061], ["C", 0.1667, 0.6667, 0.2191], ["C", 0.3333, 0.0, 0.2191], ["C", 0.1667, 0.1667, 0.2191], ["C", 0.3333, 0.5, 0.2191], ["C", 0.5, 0.8333, 0.2191], ["C", 0.5, 0.3333, 0.2191], ["C", 0.6667, 0.6667, 0.2191], ["C", 0.8333, 0.0, 0.2191], ["C", 0.6667, 0.1667, 0.2191], ["C", 0.8333, 0.5, 0.2191], ["C", 0.0, 0.8333, 0.2191], ["C", 0.0, 0.3333, 0.2191], ["H", 0.1667, 0.6667, 0.241], ["H", 0.3333, 0.0, 0.241], ["H", 0.1667, 0.1667, 0.241], ["H", 0.3333, 0.5, 0.241], ["H", 0.5, 0.8333, 0.241], ["H", 0.5, 0.3333, 0.241], ["H", 0.6667, 0.6667, 0.241], ["H", 0.8333, 0.0, 0.241], ["H", 0.6667, 0.1667, 0.241], ["H", 0.8333, 0.5, 0.241], ["H", 0.0, 0.8333, 0.241], ["H", 0.0, 0.3333, 0.241], ["Dy", 0.4447, 0.6088, 0.7383], ["O", 0.5209, 0.8416, 0.7419], ["O", 0.4826, 0.4874, 0.6541], ["Dy", 0.546, 0.6871, 0.6249], ["O", 0.9998, 0.0728, 0.7361], ["O", 0.6713, 0.8482, 0.5948], ["O", 0.0836, 0.6786, 0.6431], ["O", 0.1621, 0.8152, 0.967], ["O", 0.4966, 0.1623, 0.6575], ["O", 0.3496, 0.2837, 0.9016], ["Dy", 0.1956, 0.327, 0.8802], ["Dy", 0.2791, 0.4164, 0.6812], ["O", 0.0359, 0.496, 0.5937], ["O", 0.7512, 0.4645, 0.6553], ["Dy", 0.6557, 0.7687, 0.8014], ["O", 0.813, 0.2849, 0.9168], ["Ba", 0.7885, 0.304, 0.6987], ["Ba", 0.0022, 0.8792, 0.6306], ["O", 0.3362, 0.1913, 0.5961], ["O", 0.216, 0.5736, 0.7514], ["O", 0.8913, 0.2716, 0.7527], ["O", 0.6428, 0.6167, 0.7214], ["Ba", 0.9121, 0.9114, 0.8676], ["O", 0.1147, 0.4457, 0.9031], ["Dy", 0.7023, 0.6156, 0.678], ["Dy", 0.4961, 0.866, 0.6921], ["O", 0.3699, 0.0425, 0.7743], ["O", 0.3536, 0.5073, 0.8529], ["O", 0.4582, 0.7622, 0.8219], ["Dy", 0.8415, 0.4842, 0.9368], ["O", 0.3222, 0.8937, 0.7092], ["O", 0.0221, 0.2016, 0.8505], ["Ba", 0.1165, 0.0279, 0.7816], ["O", 0.6506, 0.3324, 0.965], ["O", 0.3207, 0.1499, 0.9665], ["Dy", 0.9845, 0.5211, 0.7644], ["O", 0.0042, 0.6778, 0.9136], ["O", 0.0619, 0.7771, 0.8523], ["Dy", 0.3128, 0.8431, 0.7524], ["O", 0.4844, 0.5667, 0.7823], ["Ba", 0.6353, 0.016, 0.9302], ["O", 0.7578, 0.6997, 0.8323], ["Dy", 0.8768, 0.7398, 0.7354], ["O", 0.8242, 0.1599, 0.9669], ["Dy", 0.1013, 0.6372, 0.8807], ["Dy", 0.4595, 0.332, 0.9414], ["Ba", 0.5893, 0.4872, 0.8709], ["O", 0.7924, 0.4579, 0.7912], ["O", 0.075, 0.7637, 0.757], ["Dy", 0.003, 0.2725, 0.9391], ["O", 0.4688, 0.9649, 0.9665], ["O", 0.7096, 0.0049, 0.7935], ["Ba", 0.6636, 0.0754, 0.6282], ["O", 0.0064, 0.4854, 0.9656], ["O", 0.8334, 0.6609, 0.9655], ["Dy", 0.2838, 0.7817, 0.6185], ["O", 0.0138, 0.03, 0.5933], ["O", 0.9876, 0.0034, 0.9654], ["O", 0.6756, 0.3378, 0.5973], ["O", 0.7307, 0.7945, 0.6534], ["Ba", 0.5798, 0.3903, 0.7632], ["Ba", 0.9336, 0.0368, 0.6849], ["Ba", 0.099, 0.6469, 0.6933], ["O", 0.7148, 0.0392, 0.7031], ["Dy", 0.6889, 0.6956, 0.9393], ["O", 0.3725, 0.6363, 0.6967], ["O", 0.8432, 0.5158, 0.73], ["O", 0.161, 0.3031, 0.7859], ["Ba", 0.1406, 0.2843, 0.6114], ["O", 0.4582, 0.8173, 0.647], ["Ba", 0.5103, 0.0161, 0.8182], ["Ba", 0.2644, 0.6749, 0.9439], ["O", 0.8643, 0.1891, 0.5947], ["O", 0.6456, 0.7469, 0.8966], ["Dy", 0.11, 0.3121, 0.7419], ["O", 0.0908, 0.5533, 0.8071], ["Dy", 0.5072, 0.3223, 0.628], ["O", 0.1894, 0.3525, 0.9663], ["O", 0.4997, 0.4983, 0.5961], ["Ba", 0.1323, 0.9635, 0.9322], ["Ba", 0.9165, 0.2572, 0.8095], ["O", 0.3231, 0.3605, 0.7207], ["O", 0.1812, 0.2002, 0.658], ["Dy", 0.4967, 0.7708, 0.8684], ["Dy", 0.9158, 0.5984, 0.8264], ["O", 0.057, 0.3592, 0.6949], ["O", 0.1559, 0.8406, 0.5935], ["O", 0.4694, 0.9761, 0.5947], ["Dy", 0.764, 0.0134, 0.7498], ["O", 0.6551, 0.4946, 0.9191], ["O", 0.6601, 0.0198, 0.865], ["O", 0.9342, 0.7888, 0.6927], ["O", 0.6462, 0.8292, 0.9664], ["Dy", 0.2894, 0.5277, 0.8089], ["Dy", 0.8572, 0.2289, 0.8772], ["O", 0.8863, 0.4374, 0.8569], ["O", 0.84, 0.6683, 0.5959], ["O", 0.807, 0.8376, 0.7672], ["O", 0.3343, 0.7701, 0.8929], ["Dy", 0.8862, 0.5239, 0.6188], ["Ba", 0.3184, 0.117, 0.6929], ["O", 0.9771, 0.1339, 0.9045], ["O", 0.3456, 0.6523, 0.5946], ["O", 0.5044, 0.5225, 0.9655]]}, "definitions": "The barrier for holes is the channel's valence edge less the insulator's, and that for electrons is the insulator's conduction edge less the channel's. By our own rule, the glass's valence edge passes over one filled level for every 20 anions, which in oxides usually puts it 0.2 to 0.7 eV under the highest, and with nitrogen can put it further. Its conduction edge passes over up to as many empty levels that are spread over fewer than ten atoms.", "run_times": ["r²SCAN and HSE06 on the channel's crystal in our DFT code (8 atoms): 8 s on 16 vCPUs (Intel Xeon).", "melt, quench and vibrations of the glass with PET-MAD, 6 runs (92 atoms): 1,595 to 1,650 s each on 4 vCPUs (AMD EPYC).", "r²SCAN relaxation of the glass in our DFT code, 6 runs (92 atoms): 220 to 432 s each on 16 vCPUs (Intel Xeon).", "levels of the glass in our DFT code, once with HSE06 and twice with dielectric-dependent PBE0, 6 runs (92 atoms): 389 to 775 s each on 16 vCPUs (Intel Xeon).", "melt and quench of the insulator on the channel with PET-MAD, 10 runs (272 atoms): 1,109 to 1,597 s each on 16 vCPUs (AMD EPYC).", "r²SCAN relaxation of the stack in our DFT code, 10 runs (368 atoms): 346 to 741 s each on 16 vCPUs (Intel Xeon)."]}